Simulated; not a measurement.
{"formula": "SrLaRh2In4", "space_group": "Amm2", "property": "electric field gradients and quadrupole couplings", "method": {"name": "r²SCAN", "program": "dft", "known_error": "In our tests on 74 crystals, 83 quadrupole couplings of various elements lay typically 10% from the measured ones, and within 25% four times in five, though small ones can be far off."}, "notes": ["The gradients are for atoms at rest. Vzz is the tensor's principal value of largest size. A coupling is the size of eQVzz/h, for the isotope's tabulated quadrupole moment Q (Stone, IAEA, INDC(NDS)-0833, 2021). A site's number counts its element's sites in the structure's order.", "Spin–orbit coupling is left out, which can move the gradients at and beside In. In our tests it moved some heavy elements' by next to nothing, and Bi's in Bi₂Se₃ by over half."], "caution": "Some of these results are doubtful; see the notes after them.", "values": {"sites": {"Sr": {"Vzz_1e21_V_per_m2": 5.49, "asymmetry": 0.83, "isotope": "87Sr", "quadrupole_coupling_size_MHz": 40.5, "highest_NQR_line_MHz": 6.35}, "La": {"Vzz_1e21_V_per_m2": 6.5, "asymmetry": 0.36, "isotope": "139La", "quadrupole_coupling_size_MHz": 32.4, "highest_NQR_line_MHz": 6.84}, "Rh1": {"Vzz_1e21_V_per_m2": 8.31, "asymmetry": 0.1}, "Rh2": {"Vzz_1e21_V_per_m2": 15.4, "asymmetry": 0.18}, "In1": {"Vzz_1e21_V_per_m2": 8.79, "asymmetry": 0.16, "Vzz_axis": "at 80° to its shortest bond (to Rh)", "isotope": "115In", "quadrupole_coupling_size_MHz": 164, "highest_NQR_line_MHz": 27.3}, "In2": {"Vzz_1e21_V_per_m2": 8.78, "asymmetry": 0.17, "Vzz_axis": "at 75° to its shortest bond (to Rh)", "isotope": "115In", "quadrupole_coupling_size_MHz": 164, "highest_NQR_line_MHz": 27.2}}}, "structure": {"cell": {"a": 8.005, "b": 4.504, "c": 10.427}, "sites": [["Sr", "2a", 0, 0, 0], ["La", "2b", 0.5, 0, 0.1182], ["Rh", "2a", 0, 0, 0.2762], ["Rh", "2b", 0.5, 0, 0.8589], ["In", "4c", 0.1972, 0, 0.7155], ["In", "4c", 0.3004, 0, 0.4079]], "relaxed_in": "r²SCAN", "starting_structure": "a calculated one from the Open Quantum Materials Database"}, "ground_state": {"method": "r²SCAN", "program": "dft", "energy_above_hull_meV_per_atom": 2, "magnetic_order": "none"}, "notes_on_the_results": {"notes": ["By Löwdin's projections, In1's p orbital along the axis of Vzz holds 0.68 electrons, and the two across it 0.72 each on average; In2's p orbital along the axis of Vzz holds 0.68 electrons, and the two across it 0.72 each on average. These counts move charge from anions to cations, so they compare only between sites with like neighbours, and to about 0.03 electron. In our tests an imbalance of under 0.2 electron followed the gradient poorly.", "At Sr, La, Rh1 and Rh2, a coarser mesh of k-points may change the gradient by up to a quarter, or by 0.04 × 10²¹ V/m² where it is small.", "Where the asymmetry is near 1, Vzz's sign and axis say little."]}, "run_times": {"this_property": ["r²SCAN single point with electric field gradients, 2 runs (8 atoms): 19 s (1,024 k-points) and 39 s (2,160 k-points) on 16 vCPUs (AMD EPYC).", "r²SCAN single point (8 atoms, 480 k-points): 45 s on 4 vCPUs (AMD EPYC).", "Together these used 18 vCPU-minutes."]}}